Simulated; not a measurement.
{"formula": "Ag3SbS3", "space_group": "R3c", "property": "band gap", "method": {"name": "HSE06, without phonons or spin–orbit coupling, but for the values that name the coupling", "program": "dft", "known_error": "In our tests on 80 compounds of Cu or Ag, HSE06 missed the measured gap by 0.35 eV on average, and was usually too narrow."}, "notes": ["The change that spin–orbit coupling makes to the gap is from HSE06 made self-consistent with it.", "Coordinates of k are in the reciprocal axes of the conventional cell.", "The remaining notes are on the crystal's structure and ground state.", "A real form can lie above another if it is made at high pressure or temperature. DFT can also misrank two forms, as r²SCAN puts rutile above anatase, and hcp Co above bcc."], "caution": "The crystal's structure or ground state is in some doubt; see the notes after the results.", "structure": {"cell": {"a": 10.848, "c": 9.029}, "sites": [["Ag", "18b", 0.0858, 0.3784, 0], ["Sb", "6a", 0, 0, 0.5259], ["S", "18b", 0.1004, 0.2253, 0.6674]], "relaxed_in": "r²SCAN+rVV10", "starting_structure": "a calculated one from the Materials Project"}, "values": {"band_gap_eV": 1.46, "gap_type": "indirect", "valence_top_at": "Γ", "conduction_bottom_at": "zone-boundary point k = (0.5, 0.5, 0)", "least_direct_gap_eV": 2.13, "least_direct_gap_at": "Γ", "band_gap_with_spin_orbit_eV": 1.44, "least_direct_gap_with_spin_orbit_eV": 2.0}, "measured": ["The measured band gap is 1.91 eV, at 300 K, from the optical absorption edge, on a single crystal, taken here to be of the form with space group R3c (Rudysh et al., Physical Chemistry Chemical Physics, 2023).", "A measured gap includes the effects of vibrations and of spin–orbit coupling, which usually narrow it, and an optical one is lower again by the exciton's binding. Where the gap is indirect, a value that isn't said to be direct or indirect may be the lowest direct gap.", "Measured: band gap 1.84 eV (pyrargyrite, powder, diffuse reflectance spectroscopy).", "Measured: optical gap 1.93 eV (pyrargyrite, single crystal, 300 K, synthetic crystal, absorption edge).", "Measured: optical gap 1.93 eV (pyrargite, single crystal, 300 K, absorption edge)."], "ground_state": {"method": "r²SCAN+rVV10", "program": "dft", "energy_above_hull_meV_per_atom": 15, "band_gap_eV": 0.93, "band_gap_with_spin_orbit_eV": 0.91, "magnetic_order": "none"}, "notes_on_the_results": {"notes": ["The remaining notes are on the crystal's structure and ground state.", "The crystal's relaxation moved far from the starting structure.", "The crystal lies 15 meV per atom above another structure of this formula, a measured one (COD 9009268) in space group P2_1/c."]}, "run_times": {"this_property": ["HSE06 single point with band energies, 2 runs (14 atoms): 35 s (3×3×3 k-mesh, bands at 1 k-point) and 59 s (54 k-points, bands at 2 k-points) on 16 vCPUs (AMD EPYC).", "HSE06+SOC single point with band energies (14 atoms, 3×3×3 k-mesh, bands at 1 k-point): 2.7 min on 32 vCPUs (AMD EPYC).", "Together these used 1.9 vCPU-hours."]}}